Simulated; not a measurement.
{"fragment": "AlClI2", "formula": "AlClI2", "face": "D0₂₃-ZrAl₃(110)", "about": "Part of a network of reactions for the thermal atomic layer deposition of ZrAl3 on itself. The slab was cut from the crystal at rev-vdW-DF2's lattice (a = 4.007, c = 17.296 Å), and is 8.6 Å thick, with its lowest 57% of atoms held and Al outermost. In rev-vdW-DF2 it had the lowest surface energy of 26 endings of 5 low-index faces that aren't polar, each in its smallest cell, at chemical potentials midway between those of the film's equilibria with its two neighbouring solids. In rev-vdW-DF2's tests of this slab with Cl, CO and an adatom, a finer k-mesh than the energies' moved an energy of adsorption by up to 0.03 eV (1.9%), a wider cell (where the site was the same) by 0.01 eV (0.7%), and more held layers by 0.05 eV (3.6%), where the percentages are of those energies' mean size. The film is taken to be this form of the crystal, though it may grow in another, or be amorphous.", "method": "Plane-wave PAW DFT. rev-vdW-DF2 made the structures and vibrations, from starts that learned potentials proposed, and r²SCAN+rVV10, optB88-vdW and RPBE are single points on those structures. optB88-vdW is close kin to rev-vdW-DF2, so their agreement shows little, and RPBE has no dispersion, so it binds large fragments too weakly. A star marks what is adsorbed. Each fragment is alone in its cell on a clean face, where a film that grows is crowded and rough. Energies are electronic, with no zero-point energy unless they say so. The slab is Al66Zr18, with its lowest 48 atoms held, in a cell of 1.47 nm² by 25 Å, with a dipole correction. Its k-mesh is 2×2 shifted for structures and 3×3 shifted for energies, which are extrapolated from a Gaussian smearing of 0.2 eV. Each energy had a search for lower electronic states. rev-vdW-DF2's also tested for a magnet, and the other methods have spin only where it found one. Free molecules and solids were relaxed in rev-vdW-DF2 too, in cells and meshes of their own, and each method has one cutoff for them and the slab. Atoms count as bonded within 1.22 times the sum of their covalent radii plus 0.1 Å, and hollows of different stacking aren't told apart. Wavenumbers are with the slab held still, so by the reduced mass the stretch of a bond to one of its atoms is too low, by up to about half where that atom is much the lighter.", "search": "The learned potential PET-MAD relaxed 112 starts, which were made by docking it at random sites. It then tried 64 changes to the lowest. Another learned potential relaxed 144 more starts. DFT relaxed 4 of the proposed structures.", "known_errors": ["Against 9 binding energies of H, O and small molecules on Ru, Rh and Ir, derived from measurements, the mean absolute error was 0.33 eV (29% of the mean size) in rev-vdW-DF2, 0.49 (43%) in r²SCAN+rVV10, 0.33 (29%) in optB88-vdW and 0.29 (25%) in RPBE. In rev-vdW-DF2, all of them were too strong. RPBE's error is mostly that of NH₃ and two alkanes, which it binds too weakly or not at all. In rev-vdW-DF2, 7 differences between them of over 0.2 eV (0.61 on average) were 25% off, and 100% had the right sign. So rev-vdW-DF2 missed our pass mark (0.2 eV and 25%, with differences under 50% off and 85% right in sign). Trends between faces are barely tested. No measured case had a halogen, a precursor or a large ligand, or was on Mo or a compound.", "In all 26 whole reactions that were checked against tabulated enthalpies (of metal halides, carbonyls and RuO₄), all four methods put the way from the gaseous precursor to the film too far uphill, by a mean 1.6 to 1.9 eV a molecule (47% to 57% of the mean size). Their spread doesn't show this error, and how it's shared among the steps is unknown.", "A random 75 early fragments were searched again, about three times as hard and from another seed. In rev-vdW-DF2 that found a state over 0.1 eV lower (3% of a mean formation energy) in 6 of them, by at most 0.8 eV. The larger ones among them had had about 50 to 65 starts on PET-MAD, where later ones have 112."], "first_starts_that_became_something_else_on_PET-MAD": {"AlClI* + I*": 31, "AlI2* + Cl*": 3, "AlCl* + 2 I*": 1}, "adsorption_energy_eV": {"reaction": "AlClI2(g) → AlClI2*", "rev-vdW-DF2": -2.53, "r²SCAN+rVV10": -2.61, "optB88-vdW": -2.47, "RPBE": -1.53, "range": "1.08 eV, 47% of their mean size (0.14 eV without RPBE)", "signs": "agree"}, "formation_energy_eV": {"reaction": "Al(solid) + HCl(g) + 2 HI(g) → AlClI2* + 1.5 H2(g)", "rev-vdW-DF2": -5.33, "r²SCAN+rVV10": -5.53, "optB88-vdW": -5.52, "RPBE": -4.27, "range": "1.26 eV, 24% of their mean size (0.20 eV without RPBE)", "signs": "agree"}, "desorption": {"about": "Whole, by detailed balance with an ideal gas, assuming that every collision sticks with no barrier, on 15 sites a nm². It may react sooner. The adsorbate's atoms vibrate harmonically on a rigid slab, with imaginary modes and those under 50 cm⁻¹ raised to that, which understates the entropy of what is loosely bound.", "°C": [200, 300, 400], "rev-vdW-DF2_zero_point_change_on_adsorbing_eV": 0.0, "free_energy_of_adsorption_at_10_Pa_eV": {"rev-vdW-DF2": [-1.16, -0.89, -0.62], "r²SCAN+rVV10": [-1.25, -0.98, -0.71], "optB88-vdW": [-1.11, -0.84, -0.57], "RPBE": [-0.16, 0.11, 0.38]}, "log10_rate_constant_per_s": {"rev-vdW-DF2": [-8.7, -4.2, -1.1], "r²SCAN+rVV10": [-9.6, -5.0, -1.7], "optB88-vdW": [-8.1, -3.7, -0.7], "RPBE": [1.9, 4.6, 6.4], "range": [11.5, 9.6, 8.1], "range_without_RPBE": [1.5, 1.3, 1.0]}}, "in_rev-vdW-DF2": {"bonded": "Al to 4 Al and 1 Zr; Cl to 1 Al; I to 1 Al (×2)", "bonds_to_the_slab_Å": {"Al1–Zr(s)": [2.79], "Al1–Al(s)": [2.84, 2.92, 3.05, 3.17], "Cl2–Al(s)": [2.37], "I3–Al(s)": [2.96], "I4–Al(s)": [2.88]}, "own_bonds_Å": {"Al1–Cl2": 2.39, "Al1–I3": 2.66, "Al1–I4": 2.75}, "bader_charge_e": -1.24, "bader_charges_e": {"Al1": 1.02, "Cl2": -0.88, "I3": -0.7, "I4": -0.69}, "work_function_eV": {"clean": 4.21, "with_it": 4.48}, "d_band_centre_of_the_bonded_atoms_when_clean_eV": 1.24, "largest_move_of_a_slab_atom_Å": 0.11, "wavenumbers_cm-1": "21 32 38 55 71 89 104 134 161 229 281 302", "poses_and_their_eV_above_it_on_the_structures_mesh": [["Al to 4 Al and 1 Zr; Cl to 1 Al; I to 1 Al (×2)", 0.0], ["Al to 4 Al and 1 Zr; Cl to 1 Al; I to 1 Al (×2)", 0.03]], "structure_Å": "Al1 0.00 0.00 1.33; Cl2 0.01 2.17 2.32; I3 2.06 -1.00 2.68; I4 -2.30 -0.60 2.71; Zr(s) -0.08 -0.05 -1.46; Al(s) -0.60 2.46 0.05; Al(s) -2.58 0.40 0.03; Al(s) 2.56 -0.61 -0.21; Al(s) 0.49 -2.66 -0.33"}, "doubts": ["Some of these results are doubtful; see the notes after them."], "notes_on_the_results": {"doubts": ["In DFT 1 of its 4 starts didn't stay whole, and the lowest of those became AlClI* + I*, so this minimum may be a high and short-lived one, whose energy is no guide to how strongly the face binds it."]}, "run_times": ["a search for a fragment's poses with the learned potential PET-MAD (88 atoms): 424 s on 16 vCPUs (AMD EPYC).", "relaxations with a learned potential, and not DFT (88 atoms): 18 s on one shared H100.", "rev-vdW-DF2 relaxation of a slab, 5 runs (84 to 88 atoms): 34 to 188 s each on 16 vCPUs (AMD EPYC, Intel Xeon).", "rev-vdW-DF2 single point on a slab, with a search for lower electronic states, 3 runs (84 to 88 atoms): 63 to 272 s each on 16 vCPUs (AMD EPYC, Intel Xeon).", "r²SCAN+rVV10 single point on a slab, with a search for lower electronic states, 2 runs (84 to 88 atoms): 99 to 243 s each on 16 vCPUs (AMD EPYC, Intel Xeon).", "optB88-vdW single point on a slab, with a search for lower electronic states, 2 runs (84 to 88 atoms): 56 s each on 16 vCPUs (AMD EPYC).", "RPBE single point on a slab, with a search for lower electronic states, 2 runs (84 to 88 atoms): 31 to 39 s each on 16 vCPUs (AMD EPYC).", "rev-vdW-DF2 force constants of an adsorbate by finite differences in the DFT code (88 atoms): 537 s on 16 vCPUs (Intel Xeon)."]}